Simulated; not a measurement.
{"series": "Guests making the same hops into vacancies of amorphous Ti₃₅Al₁₅N₅₀, in which only the guest changes", "guest": "Sb", "host": "amorphous Ti₃₅Al₁₅N₅₀", "what": "One Sb atom on a site of Ti, hopping into a vacancy of that site's element beside it. A real glass needn't diffuse by vacancies, which can close up, above all when it's warm.", "method": "Plane-wave PAW DFT in our DFT code, in neutral cells at the host's own lattice, with a Gaussian smearing of 0.1 eV and no vibrational terms. r²SCAN relaxed the atoms to about 0.025 eV/Å, and ran climbing-image elastic bands to 0.06, at the one k-point (¼, ¼, ¼) and without the program's default test that a top has only one unstable direction. Its energies are single points with a search for lower electronic states, on a shifted 2×2×2 mesh, with a smooth cutoff centred on 510 eV, and are extrapolated to no smearing. PBEsol and RPBE have the same structures, scaled to the host's volume in that functional, with no relaxation or search of their own, so a very low barrier can come out negative. They start from r²SCAN's state, or for a foreign guest from V to Ni afresh, with a moment on it.", "search": "The learned potential PET-MAD-S 1.6 tried 24 random vacancies, each with up to three of its nearest like atoms. 23 stayed open at both ends of a hop with a barrier, and each took its easiest such hop. r²SCAN ran 12 of them for the host's own atom, and these are among those that it confirmed. So they aren't a fair sample of all its sites, and probably favour that atom over a guest. A guest starts from that atom's band. The potential also relaxed three bowed paths for it, and r²SCAN ran the lowest that went another way, if that was about as low. Other neighbours' hops, and the vacancy's way back round the guest, weren't tried.", "definitions": "The substitution energy is that of exchanging a host atom for the guest, with both elements as reservoirs. It and the binding count from any lower state to which the host relaxed once its atom was put back (host_settled_by_eV). A vacancy's formation energy is against its own element too. The binding is positive where the guest makes the vacancy cheaper to form. The barrier is the path's top over its start. The activation over the host's own atom is the guest's barrier, less that atom's on the same hop and less the binding. An element's reference is its crystal, relaxed in each functional: rhombohedral Sb; hexagonal close-packed Ti. A rate is (kT/h) exp(−barrier/kT), with that prefactor assumed, for a guest that is already at the start. It ignores the hop back, and so is no rate of diffusion. Neighbours lie within 0.45 Å of the sum of the two covalent radii. Charges and volumes are Bader's, and are null where the program warned of unstable basins at or beside the guest, and for Be, whose charges proved erratic. Moments are Hirshfeld's, and in a host that is otherwise no magnet a small one on the cell alone may be an artefact. atoms_near lists those within 3.6 Å of the guest, by their x, y and z from it in Å. band is at the one k-point, and gives each image's distance of the guest from its start in Å, and its energy in eV. Of the other bands, an unfinished one was usually stopped as too high, so its top is no saddle, and one to no well ends under 0.05 eV below its top. band's_warnings are the program's own codes. estimated_change_at_a_relaxed_volume_eV comes from the pressures and the bulk modulus, and isn't included in any value.", "lab_check": "This sort of host hasn't been checked. In metallic glasses, changes between guests in the main method's mean activation over the host's own atom missed those in measured activation energies of diffusion by 105% of their size.", "known_errors": "Sites differ, and one guest's barriers in one host scatter by a median 60% of their mean. A missed path leaves a barrier too high. Twice as many bowed paths from another seed moved 48 barriers by a mean of 0.000 eV (0.0% of their mean size). Going from the one k-point to the mesh moved 1309 barriers of voids and vacancies by a mean of 0.05 eV (5% of their mean size), and a 3×3×3 mesh then moved 16 voids' barriers by a mean of 0.02 eV (1% of their mean size). VASP's r²SCAN, on the same structures, differed from 23 barriers by a mean of 0.005 eV (0.5% of their mean size). The test of a top's order left 13 voids' barriers unchanged, 12 of them in metallic glasses. Three more, in trial cells of nitrides, gave no comparison, as the repeat found a lower start. No larger cell was tried.", "the_host": {"cells": "3 periodic cells with no surface, chosen from four or five for a low energy and no strong Bragg peak, though so small a cell can be partly ordered or demixed. Learned potentials quenched them from the melt (NEP89, under 1 GPa, at about 400 K/ps; PET-MAD-S 1.6 at about 200 K/ps), with springs to keep hot anions from pairing. The learned PET-MAD-S 1.6 annealed each briefly and kept whichever of 430 or more local disturbances, swaps of unlike atoms among them, lowered it, and r²SCAN relaxed it to about zero stress. Such a glass can still settle further, and a deposited film can be more porous, less pure or crystalline.", "atoms_in_a_cell": {"Al": 18, "N": 60, "Ti": 42}, "in_r²SCAN_without_spin": {"density_g_cm3": 4.16, "one_cell's_rough_bulk_modulus_GPa": 170, "states_at_the_Fermi_level_per_eV_and_atom": 0.29, "mean_Bader_charges_e": {"Al": 2.34, "N": -1.94, "Ti": 1.77}}}, "over_the_hops": {"on_Ti_sites": {"substitution_energy_eV": {"count": 4, "mean": {"r²SCAN": 4.63, "PBEsol": 4.42, "RPBE": 4.27}, "r²SCAN's_range": [3.73, 6.16], "r²SCAN's_standard_error": 0.54, "methods'_agreement_beyond_0.05_eV": {"on_each_member's_sign": {"agree": 4, "disagree": 0}, "on_each_pair's_order": {"agree": 6, "disagree": 0}}}, "activation_over_the_host's_own_atom_eV": {"count": 1, "mean": {"r²SCAN": -0.48, "PBEsol": -0.68, "RPBE": -0.62}, "methods'_agreement_beyond_0.05_eV": {"on_each_member's_sign": {"agree": 1, "disagree": 0}}}}}, "hops": [{"hop": 1, "cell": 1, "between_sites_of": "Ti", "doubts": ["Some of these results are doubtful; see the notes after them."], "substitution_energy_eV": {"r²SCAN": 4.07, "PBEsol": 3.96, "RPBE": 3.83}, "activation_over_the_host's_own_atom_eV": {"r²SCAN": -0.48, "PBEsol": -0.68, "RPBE": -0.62}, "barrier_of_the_host's_own_atom_eV": {"r²SCAN": 0.31, "PBEsol": 0.4, "RPBE": 0.37}, "vacancy's_formation_energy_with_no_guest_eV": {"r²SCAN": 3.22, "RPBE": 2.9}, "in_r²SCAN": {"with_no_vacancy": {"distance_from_the_site_Å": 1.0, "neighbours": {"Al": {"count": 1, "shortest_Å": 2.99, "mean_Å": 2.99}, "N": {"count": 1, "shortest_Å": 2.25, "mean_Å": 2.25}, "Ti": {"count": 5, "shortest_Å": 2.62, "mean_Å": 2.88}}, "charge_e": -0.03, "volume_Å³": 24.1, "moment_μB": 0.0, "cell's_moment_μB": 0.7}, "at_the_start": {"neighbours": {"N": {"count": 2, "shortest_Å": 2.08, "mean_Å": 2.21}, "Ti": {"count": 4, "shortest_Å": 2.75, "mean_Å": 2.96}}, "charge_e": 0.73, "volume_Å³": 22.4, "moment_μB": 0.0, "atoms_near": "N 0.06 1.13 1.75; N 1.91 -0.97 0.93; Ti 0.79 1.71 -2.01; N -0.93 -2.48 -0.93; Ti 1.94 0.85 1.99; Ti 2.88 0.24 -0.38; N 0.54 -0.19 -2.90; N -1.34 2.00 -1.76; N -0.64 -1.94 2.31; Al -0.48 -1.71 -2.65; Ti -0.56 -0.16 3.21; N -3.29 0.05 -0.24; Al -2.62 0.52 -2.02; Ti 1.30 -2.09 2.50; Ti -1.30 -3.19 0.89"}, "at_the_top": {"neighbours": {"Al": {"count": 1, "shortest_Å": 2.92, "mean_Å": 2.92}, "N": {"count": 3, "shortest_Å": 2.06, "mean_Å": 2.24}, "Ti": {"count": 4, "shortest_Å": 2.9, "mean_Å": 3.27}}, "charge_e": 1.25, "volume_Å³": 20.6, "moment_μB": 0.0, "cell's_moment_μB": 0.6, "atoms_near": "N 0.70 0.81 1.76; N -2.31 -0.20 -0.17; N -0.45 1.67 -1.56; N -0.12 -2.63 -0.81; Ti 1.68 1.46 -1.87; Al -1.78 0.31 -2.29; N 1.42 -0.41 -2.75; N 0.20 -2.14 2.37; Al 0.38 -1.92 -2.53; Ti 2.65 0.60 2.00; Ti 0.23 -0.41 3.36; Ti -0.40 2.23 2.54; N -1.11 3.20 0.77; N 3.09 -1.22 1.21; Ti -0.46 -3.42 0.99"}, "moving_most_across_the_top": "the guest", "at_the_end": {"neighbours": {"Al": {"count": 1, "shortest_Å": 2.91, "mean_Å": 2.91}, "N": {"count": 4, "shortest_Å": 2.01, "mean_Å": 2.17}, "Ti": {"count": 3, "shortest_Å": 2.77, "mean_Å": 2.96}}, "charge_e": 1.53, "volume_Å³": 19.3, "moment_μB": 0.0, "cell's_moment_μB": 0.7}, "jump_Å": 1.55, "neighbours_left_behind": 4, "other_atoms_that_moved_over_1_Å": ["N 1.1"], "band": [[0.0, 0.0], [0.3, 0.01], [0.5, 0.03], [0.9, 0.2], [1.0, -0.04], [0.9, -0.33], [0.9, -0.41], [0.9, -0.32], [0.9, -0.29], [1.2, -0.12], [1.6, 0.07]], "band's_warnings": ["neb_end_point"], "moved_with_spin": false, "rise_in_the_cell's_pressure_from_start_to_top_GPa": -0.44, "estimated_change_at_a_relaxed_volume_eV": {"barrier": 0.0}}, "notes_on_the_results": {"doubts": ["Between its ends the band dips 0.4 eV below both, so the barrier isn't that of leaving the lowest state on the way."]}}, {"hop": 2, "cell": 1, "between_sites_of": "Ti", "no_barrier": "From both sites the guest relaxed to within 1 Å of one place, so it makes no hop between them.", "no_binding": "Beside the vacancy the guest led to an arrangement that is lower for the host's own atom too, and that gain would count as binding.", "doubts": ["Some of these results are doubtful; see the notes after them."], "substitution_energy_eV": {"r²SCAN": 3.73, "PBEsol": 3.4, "RPBE": 3.43}, "barrier_of_the_host's_own_atom_eV": {"r²SCAN": 0.92, "PBEsol": 0.98, "RPBE": 0.81}, "in_r²SCAN": {"with_no_vacancy": {"distance_from_the_site_Å": 0.3, "neighbours": {"Al": {"count": 2, "shortest_Å": 2.7, "mean_Å": 2.88}, "N": {"count": 2, "shortest_Å": 2.08, "mean_Å": 2.12}, "Ti": {"count": 4, "shortest_Å": 2.93, "mean_Å": 3.25}}, "charge_e": 0.51, "volume_Å³": 23.6, "moment_μB": 0.0, "cell's_moment_μB": 0.6}, "at_the_start": {"neighbours": {"Al": {"count": 2, "shortest_Å": 2.67, "mean_Å": 2.85}, "N": {"count": 2, "shortest_Å": 2.11, "mean_Å": 2.2}, "Ti": {"count": 4, "shortest_Å": 2.91, "mean_Å": 3.19}}, "charge_e": 0.28, "volume_Å³": 26.7, "moment_μB": 0.0, "cell's_moment_μB": 0.5, "atoms_near": "N 1.28 0.10 1.67; N -1.38 1.64 0.81; Al -1.28 -2.28 -0.52; N -0.58 1.07 -2.44; Ti -0.73 2.60 -1.10; Al 2.83 -0.71 0.84; Ti -1.22 0.81 2.74; Ti -0.66 -0.70 -3.21; Ti 1.27 -2.77 -1.51; N 2.56 -2.22 -0.17; N 1.73 2.90 1.04; Al 2.77 2.18 -0.38; N -0.74 -0.93 3.38; Al -3.17 1.68 0.18"}}, "notes_on_the_results": {"doubts": ["At the start, a host atom lies over 1 Å from its place in the hop of the host's own atom."]}}, {"hop": 3, "cell": 2, "between_sites_of": "Ti", "left_the_site": "With no vacancy beside it, the guest slid 2.3 Å off the site.", "no_binding": "The guest's places with and without the vacancy are 1.1 Å apart, so the difference between two sites might count as binding.", "doubts": ["At the start, the guest lies over 1 Å from its place in the hop of the host's own atom."], "substitution_energy_eV": {"r²SCAN": 4.57, "PBEsol": 4.71, "RPBE": 4.28}, "barrier_of_the_host's_own_atom_eV": {"r²SCAN": 0.62, "PBEsol": 0.72, "RPBE": 0.52}, "vacancy's_formation_energy_with_no_guest_eV": {"r²SCAN": 2.84, "PBEsol": 3.07, "RPBE": 2.36}, "in_r²SCAN": {"with_no_vacancy": {"distance_from_the_site_Å": 2.3, "neighbours": {"Al": {"count": 2, "shortest_Å": 2.61, "mean_Å": 2.78}, "N": {"count": 1, "shortest_Å": 2.01, "mean_Å": 2.01}, "Ti": {"count": 4, "shortest_Å": 2.6, "mean_Å": 2.83}}, "charge_e": -0.32, "volume_Å³": 25.7, "moment_μB": 0.0}, "at_the_start": {"neighbours": {"Al": {"count": 1, "shortest_Å": 2.56, "mean_Å": 2.56}, "N": {"count": 2, "shortest_Å": 2.04, "mean_Å": 2.06}, "Ti": {"count": 5, "shortest_Å": 2.72, "mean_Å": 3.06}}, "charge_e": 0.75, "volume_Å³": 21.6, "moment_μB": 0.0, "atoms_near": "N -0.64 -1.86 -0.55; N -0.25 1.70 -1.15; Al 2.08 1.05 1.05; N 0.41 1.63 2.00; Ti -1.54 0.74 2.12; N -2.61 -0.21 -1.35; Ti -2.53 -1.63 0.22; N -2.25 1.97 0.67; N 2.95 0.86 -0.75; Ti -0.65 3.09 0.41; Ti -1.65 1.18 -2.46; Ti -1.36 -1.76 -2.30; N -0.73 -1.11 3.02; N -2.98 -0.36 1.52; N 2.29 -0.36 2.44; N -0.57 -0.28 -3.40; Al 0.71 0.06 3.40; Ti 0.69 -3.32 -0.82"}, "at_the_top": {"neighbours": {"Al": {"count": 1, "shortest_Å": 2.64, "mean_Å": 2.64}, "N": {"count": 2, "shortest_Å": 2.08, "mean_Å": 2.13}, "Ti": {"count": 6, "shortest_Å": 2.82, "mean_Å": 3.08}}, "charge_e": 0.45, "volume_Å³": 24.2, "moment_μB": 0.0, "atoms_near": "N -0.87 -1.88 -0.16; N -0.22 1.96 -0.92; Al 1.96 1.21 1.29; Ti -1.54 0.84 2.21; N 0.36 1.76 2.23; Ti -1.44 -1.60 -1.99; N -2.74 -0.10 -1.09; Ti -1.66 1.30 -2.10; N 2.85 1.03 -0.50; Ti -2.67 -1.56 0.49; N -2.30 2.10 0.83; N -0.71 -0.12 -3.18; Ti 0.60 -3.17 -0.53; Ti -0.69 3.21 0.58; N -0.81 -0.97 3.22; N 2.21 -0.23 2.65; N -3.06 -0.21 1.74"}, "moving_most_across_the_top": "the guest", "at_the_end": {"neighbours": {"N": {"count": 3, "shortest_Å": 2.0, "mean_Å": 2.06}, "Ti": {"count": 6, "shortest_Å": 3.06, "mean_Å": 3.17}}, "charge_e": 1.59, "volume_Å³": 18.1, "moment_μB": 0.0, "cell's_moment_μB": 0.6}, "jump_Å": 2.32, "neighbours_left_behind": 5, "other_atoms_that_moved_over_1_Å": [], "band": [[0.0, 0.0], [0.3, 0.25], [0.6, 0.01], [1.0, -0.05], [1.2, -0.15], [1.4, -0.3], [2.0, -0.12], [2.3, -0.6], [2.3, -0.64]], "other_bands'_tops_eV": ["0.26"], "moved_with_spin": false, "rise_in_the_cell's_pressure_from_start_to_top_GPa": 0.05, "estimated_change_at_a_relaxed_volume_eV": {"barrier": 0.0}}}, {"hop": 4, "cell": 3, "between_sites_of": "Ti", "no_barrier": "From both sites the guest relaxed to within 1 Å of one place, so it makes no hop between them.", "no_binding": "The guest's places with and without the vacancy are 1.6 Å apart, so the difference between two sites might count as binding.", "substitution_energy_eV": {"r²SCAN": 6.16, "PBEsol": 5.61, "RPBE": 5.55}, "barrier_of_the_host's_own_atom_eV": {"r²SCAN": 0.59, "PBEsol": 0.45, "RPBE": 0.56}, "vacancy's_formation_energy_with_no_guest_eV": {"r²SCAN": 2.75, "PBEsol": 3.31, "RPBE": 2.3}, "in_r²SCAN": {"with_no_vacancy": {"distance_from_the_site_Å": 0.1, "neighbours": {"Al": {"count": 3, "shortest_Å": 2.8, "mean_Å": 2.93}, "N": {"count": 5, "shortest_Å": 2.04, "mean_Å": 2.27}, "Ti": {"count": 3, "shortest_Å": 2.76, "mean_Å": 3.03}}, "charge_e": 1.67, "volume_Å³": 14.7, "moment_μB": 0.0, "cell's_moment_μB": 0.4}, "at_the_start": {"neighbours": {"Al": {"count": 1, "shortest_Å": 2.96, "mean_Å": 2.96}, "N": {"count": 4, "shortest_Å": 2.1, "mean_Å": 2.17}, "Ti": {"count": 3, "shortest_Å": 2.89, "mean_Å": 3.11}}, "charge_e": 1.62, "volume_Å³": 17.7, "moment_μB": 0.0, "cell's_moment_μB": 2.5, "atoms_near": "N 1.82 1.01 0.22; N -0.75 1.92 -0.40; N 0.29 0.03 2.14; N -1.41 -1.81 -0.47; Ti -0.38 -1.05 -2.67; N 1.29 -2.05 -1.66; Al 1.50 1.56 2.02; Ti 1.23 2.75 -0.44; Al -3.00 -1.01 -0.92; Ti -0.09 -3.19 -1.13; Al -1.90 2.81 0.74; N -3.47 0.11 0.53; N -2.24 -0.42 -2.69; Ti 3.39 0.62 -0.75; Al -1.14 -0.51 3.32; Ti -1.16 2.56 -2.22; N -0.02 -3.50 0.79; N -1.95 1.88 2.37"}}}], "run_times": ["r²SCAN relaxations and elastic bands in our DFT code, for a hop into a vacancy, 4 runs (119 atoms): 36 to 44 s each on one H200.", "searches for lower electronic states, and single points in r²SCAN, PBEsol and RPBE, in our DFT code, 6 runs (119 to 120 atoms): 34 to 154 s each on one H200.", "a search for paths on the learned potential PET-MAD-S 1.6, 4 runs (119 atoms): 146 to 869 s each on 4 vCPUs (AMD EPYC).", "r²SCAN relaxations and elastic bands in our DFT code, for a hop into a vacancy, 4 runs (119 atoms): 17 to 58 s each on one H100.", "searches for lower electronic states, and single points in r²SCAN, PBEsol and RPBE, in our DFT code, 9 runs (119 to 120 atoms): 35 to 130 s each on one H100.", "r²SCAN relaxations in our DFT code, of a guest on the host's site, 4 runs (120 atoms): 166 to 280 s each on 8 vCPUs (AMD EPYC 9755).", "r²SCAN relaxation of an element's crystal in our DFT code, 2 runs (2 atoms): 12 to 18 s each on 8 vCPUs (AMD EPYC).", "PBEsol relaxation of an element's crystal in our DFT code, 2 runs (2 atoms): 8 to 12 s each on 8 vCPUs (AMD EPYC).", "RPBE relaxation of an element's crystal in our DFT code, 2 runs (2 atoms): 8 to 16 s each on 8 vCPUs (AMD EPYC)."]}